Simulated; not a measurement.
{"property": "binding of a point defect to a dislocation", "host": "GaP", "host_structure": "zinc-blende", "dislocation": "perfect 60° dislocation", "burgers_vector": "1/2⟨110⟩, 3.86 Å long", "line": "⟨110⟩", "glide_plane": "{111}", "core": "P core", "form": "glide set, with a 5/7 ring and a single period (rings as seen along the line)", "defect": "interstitial Li", "series": ["Interstitials at the perfect 60° dislocation (P core) in GaP, by defect", "Interstitial Li at the dislocations of GaP, by dislocation"], "definition": "The defect's energy in the perfect crystal less that at its best place found at the core, each over the same cell without it, so that a positive value means attraction. The defect is defined by the atoms added and removed, and may take any shape. The main value has the Fermi level at the middle of each method's own gap, and on each side the charge that HSE06 makes stable there, among those found. The cores' own bands keep their filling.", "cell": "A periodic cell of 576 atoms, 15.4 Å long along the line, has two straight dislocations of opposite sign. Each lies 19 Å from the nearest other, and the cell was strained to cancel its mean stress, except along the line. They were begun undissociated, and the cell is too small for widely split partials. The two cores are chemically unlike, and can carry opposite charges, which shifts each one's electrostatic potential. One dislocation takes the defect.", "method": "Plane-wave PAW DFT in our DFT code, at 0 K, with no vibrations or spin–orbit coupling. Every run has a cutoff of 330 eV (the middle of its fade, and below the program's default for many elements) and Gaussian smearing of 0.01 eV. r²SCAN relaxed the structures, at its own lattice. The values in HSE06 and a dielectric-dependent r²SCAN hybrid (10.7% exact exchange, which is 1/ε∞ in r²SCAN) are single points on those. Each supercell's energy follows our DFT code's search for lower electronic states, magnetic ones included. The reference is a perfect supercell of 576 atoms with the same length along the line. Forces are under 0.02 eV/Å, at the k-point (¼, ¼, ¼). Charged cells have Kumagai and Oba's correction, with r²SCAN's static permittivity (a mean of 11.4), and the two cells are aligned by the potential at the atoms farthest from the cores. A charge counts only where our own test finds its carriers bound to the defect, and not spread through the cell or along a core. A carrier that only a hybrid's own relaxation would trap is missed.", "search": "At the core the learned potential PET-MAD made 96 relaxations, from unlike hollows and other places and from random leaps. At each charge of the main search another learned potential relaxed 76 starts. In 112 more in all, the interstitial had changed places with a near atom. DFT relaxed 14 structures: the lowest of those, and at other charges its own lowest and some with a bond opened. The perfect crystal was searched likewise, with 9 in DFT.", "known_errors": "This kind of calculation missed its small check against measurements. In Si, r²SCAN binds neutral O 44% and neutral B 90% more strongly than measured, and neutral Au 53% more weakly, though measurements average over sites. A weaker check of sites, mostly against images of nitride alloys, passed with 9 of 10: in eight cases in GaN, AlN and diamond (four from one experiment) r²SCAN puts the solute on the observed side of the core, as its size alone would, and in GaN it picks the dislocation that gathers more Al, but not the one that gathers more Mg. Binding energies in other hosts, and the charge levels, are unchecked. In 15 repeats, a cell with 1.8 times the atoms changed r²SCAN's binding by 0.025 eV (3%) on average, and by up to 0.08 eV (20%) for a charged dopant in GaAs. In 5, a longer line changed it by 0.016 eV (1%) on average. In 29 random cases, two searches from different seeds, one twice as wide and neither with exchanges of atoms, gave main values within 0.05 eV in 25. For a vacancy and an interstitial in SiC they differed by 0.6 and 0.7 eV (19 and 66%). In 6 cases the energy at some charge differed by over 0.1 eV, so the other charges and the levels are less sure. On 67 bindings in 14 semiconductors, r²SCAN in VASP differed by 0.024 eV (2%) on average, and at most by 0.18 eV (43%), for Cu in InP. That leaves out five in which VASP ended in another spin state, and those in which it gave no value. In 58 tests of r²SCAN, PBEsol and RPBE on small cells, these settings gave forces within 0.5% of those at 600 eV with the default cores.", "doubts": ["A charged defect's binding here includes the electrostatic potential of a charged line, which depends on the distance to the other core, and in a real crystal on its screening."], "charge": {"at_the_core": 1, "in_the_perfect_crystal": 1}, "binding_energy_eV": {"r²SCAN": 0.78, "HSE06": 0.79, "dielectric-dependent r²SCAN hybrid": 0.8}, "agreement": "All find attraction. They span 0.02 eV, or 3% of their mean size.", "by_charge": {"+3": {"r²SCAN at the core": "4 P + 3 Ga at 2.45–2.93 Å, 0.0 μB, but not stable while the clean core is neutral, so the core itself may hold these carriers", "r²SCAN in the perfect crystal": "leaves holes in a band"}, "+2": {"r²SCAN at the core": "5 P + 4 Ga at 2.48–3.09 Å, 1.0 μB, but not stable while the clean core is neutral, so the core itself may hold these carriers", "r²SCAN in the perfect crystal": "not calculated"}, "+1": {"r²SCAN at the core": "5 P + 3 Ga at 2.46–2.87 Å, 0.0 μB", "r²SCAN in the perfect crystal": "4 P + 6 Ga at 2.39–2.79 Å, 0.0 μB", "binding_eV": {"r²SCAN": 0.78, "HSE06": 0.79}}, "0": {"r²SCAN at the core": "leaves electrons in a band", "r²SCAN in the perfect crystal": "leaves electrons in a band"}, "−1": {"r²SCAN at the core": "leaves electrons in a band", "r²SCAN in the perfect crystal": "3 P + 4 Ga at 2.35–2.76 Å, 0.0 μB, and metastable, as freeing carriers to a band gains 0.60 eV"}}, "charge_levels": {"about": "Transitions between the charges that count, in eV above the perfect crystal's valence edge, so with no shallow, hydrogen-like ones. HSE06 has only the charges that r²SCAN makes stable in or near its gap, at the core or in the crystal. The core's are given only within the window in which the clean core stays neutral, as judged by the clean array's bands and by opening or forming a bond to trap two carriers, with like trials of one. Here it's narrowed by a deeper trap, which separate runs found by relaxing a guest's charged form without the guest.", "r²SCAN": {"crystal's_gap": 1.85, "in_the_perfect_crystal": "none found", "window": [0.46, 1.11], "at_the_core": "none found", "binding_eV_with_the_Fermi_level_at_the_window's_ends": [0.78, 0.78]}, "HSE06": {"crystal's_gap": 2.23, "in_the_perfect_crystal": "none found", "window": [0.76, 1.51], "at_the_core": "none found", "binding_eV_with_the_Fermi_level_at_the_window's_ends": [0.79, 0.79]}}, "by_place": {"about": "r²SCAN's binding at each unlike place that it relaxed, with the charge +1 there and in the perfect crystal.", "columns": ["x from the core's middle (Å)", "y", "the clean site's volume (% over the crystal's)", "nearest atoms", "binding (eV)"], "rows": [[0.5, 1.3, 4.3, "5 P + 3 Ga at 2.46–2.87 Å", 0.78], [1.5, -1.0, 0.1, "5 P + 3 Ga at 2.29–2.85 Å", 0.42], [2.2, 5.4, 5.5, "4 P + 6 Ga at 2.42–2.90 Å", 0.17], [3.5, 2.2, 3.0, "4 P + 5 Ga at 2.41–2.95 Å", 0.16]]}, "structures_in_r²SCAN": {"about": "Of the main states. Atoms are given in Å from the guest, with z along the line, and at the core y normal to {111}. The crystal's nearest neighbours are 2.36 Å apart. An interstitial's clean site is the six nearest atoms of the clean cell. A Löwdin charge depends on its basis, and suits only a comparison of the two places.", "clean_core": {"period_ang": 3.86, "in_7.71_ang_of_line": {"rings_of_3_4_5_or_7_atoms": {"5": 2, "7": 6}, "atoms_without_their_four_usual_neighbours": {"P bonded to 2 Ga and 1 P": 2, "P bonded to 3 Ga and 1 P": 2}}, "shortest_and_longest_bonds_ang": {"Ga–P": [2.29, 2.52], "P–P": [2.21, 2.21]}, "least_and_greatest_bond_angle_deg": [85, 137]}, "at_the_core": {"ang_from_the_core's_middle": 1.4, "side": "away from the extra half-plane (stretched)", "clean_site's_Voronoi_volume_percent_over_the_crystal's": 4.3, "electron's_potential_energy_at_the_clean_site_over_the_far_atoms'_eV": 0.11, "nearest_atoms": "5 P + 3 Ga at 2.46–2.87 Å", "host_atoms_that_moved_over_0.3_bonds": 0, "Lowdin_charge_e": 0.74, "moment_added_to_the_cell_muB": 0.0, "charge_correction_eV": 0.07, "atoms": ["Li 0.00 0.00 0.00", "P 0.29 -1.54 -1.89", "P -1.67 -1.60 0.97", "P 0.27 -1.54 2.08", "P 1.79 1.74 1.13", "P -1.89 1.74 -0.96", "Ga 2.33 -0.67 1.32", "Ga 0.58 2.57 -0.87", "Ga -2.60 -0.61 -1.04", "Ga 2.27 -0.61 -2.62", "P -1.65 -1.58 -2.94", "P 1.80 1.76 -2.74", "P 3.49 -1.38 -0.57", "Ga -2.54 -0.56 2.87", "P -1.90 1.76 2.90", "Ga 0.53 2.46 3.02", "Ga -3.03 2.61 0.97"]}, "in_the_perfect_crystal": {"nearest_atoms": "4 P + 6 Ga at 2.39–2.79 Å", "host_atoms_that_moved_over_0.3_bonds": 0, "Lowdin_charge_e": 0.77, "moment_added_to_the_cell_muB": 0.0, "charge_correction_eV": 0.07, "atoms": ["Li 0.00 0.00 0.00", "P -1.13 0.80 -1.95", "P 0.00 -2.40 0.00", "P 2.26 0.80 0.00", "P -1.13 0.80 1.96", "Ga -1.14 -1.61 -1.97", "Ga 1.14 1.61 -1.97", "Ga 2.28 -1.61 0.00", "Ga -1.14 -1.61 1.97", "Ga 1.14 1.61 1.97", "Ga -2.28 1.61 0.00"]}}, "run_times": ["r²SCAN relaxation of the host alone in the dipole's cell, with a search for lower electronic states, in our DFT code (576 atoms): 45 s on one H100.", "a search of a defect's sites and shapes, with the learned potential PET-MAD, 2 runs (576 atoms): 285 to 510 s each on 16 vCPUs (AMD EPYC).", "r²SCAN relaxation of the defect in the dipole's cell, with a search for lower electronic states, in our DFT code, 14 runs (577 atoms): 45 to 113 s each on one H100.", "relaxations with a learned potential, and not DFT, 12 runs (577 atoms): 4 to 21 s each on one shared H100.", "r²SCAN relaxation of the host after the guest has left, in the dipole's cell, with a search for lower electronic states, in our DFT code, 4 runs (576 atoms): 64 to 78 s each on one H100.", "HSE06 single point of the defect in the dipole's cell, with a search for lower electronic states, in our DFT code, 2 runs (577 atoms): 86 to 89 s each on one H100.", "HSE06 single point of the host alone in the dipole's cell, with a search for lower electronic states, in our DFT code (576 atoms): 85 s on one H100.", "r²SCAN relaxation of carriers that the clean core traps, in the dipole's cell, with a search for lower electronic states, in our DFT code, 8 runs (576 atoms): 46 to 149 s each on one H100.", "HSE06 single point of carriers that the clean core traps, in the dipole's cell, with a search for lower electronic states, in our DFT code, 2 runs (576 atoms): 87 to 97 s each on one H100.", "dielectric-dependent r²SCAN hybrid single point of the defect in the dipole's cell, with a search for lower electronic states, in our DFT code (577 atoms): 120 s on one H100.", "dielectric-dependent r²SCAN hybrid single point of the host alone in the dipole's cell, with a search for lower electronic states, in our DFT code (576 atoms): 116 s on one H100.", "r²SCAN relaxation of the host alone in the perfect supercell, with a search for lower electronic states, in our DFT code (576 atoms): 35 s on one H200.", "r²SCAN relaxation of the defect in the perfect supercell, with a search for lower electronic states, in our DFT code, 9 runs (577 atoms): 43 to 89 s each on one H100.", "HSE06 single point of the defect in the perfect supercell, with a search for lower electronic states, in our DFT code, 2 runs (577 atoms): 93 to 94 s each on one H100.", "HSE06 single point of the host alone in the perfect supercell, with a search for lower electronic states, in our DFT code (576 atoms): 79 s on one H200.", "dielectric-dependent r²SCAN hybrid single point of the defect in the perfect supercell, with a search for lower electronic states, in our DFT code (577 atoms): 127 s on one H100.", "dielectric-dependent r²SCAN hybrid single point of the host alone in the perfect supercell, with a search for lower electronic states, in our DFT code (576 atoms): 112 s on one H200."]}